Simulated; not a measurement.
{"formula": "AgTiMoO6", "space_group": "P1", "property": "magnetic ordering temperature, exchange couplings and magnons", "method": {"name": "r²SCAN linear response, with a classical Monte Carlo", "program": "Our DFT code and UppASD 6.0.2", "known_error": "Our tests had too few crystals with such spins to give its error."}, "notes": ["The spins are turned slightly, with all the electrons free to relax, and the energy is mapped on E = −Σ J e·e over pairs of unit vectors, so a positive J favours parallel spins.", "The magnons are from linear spin-wave theory without anisotropy.", "The response is on a k-mesh of 120 points, with 192 empty bands and a smearing of 0.05 eV.", "The Curie–Weiss temperature is much rougher than an ordering temperature, and can have the wrong sign where couplings compete.", "A coupling's neighbours are the number of such pairs that an atom of its first site has, on average.", "With the same couplings, quantum spins S would have mean-field and Curie–Weiss temperatures (S + 1)/S times as large as these classical ones.", "The remaining notes are on the crystal's structure and ground state.", "r²SCAN can choose the wrong magnetic order, or give one to a crystal that really has none."], "caution": "The crystal's structure or ground state is in some doubt; see the notes after the results.", "values": {"neel_temperature_K": 88, "mean_field_temperature_K": 129, "curie_weiss_temperature_K": -79, "model_keeps_the_order": true, "magnon_bandwidth_meV": 95, "fastest_magnon_speed_km_per_s": 65, "slowest_magnon_speed_km_per_s": 9.2, "mean_spins_with_what_they_induce_μB": {"Ag": 0.79}, "chief_couplings": [{"pair": "Ag–Ag", "distance_Å": 4.78, "neighbours": 2, "spins": "parallel", "J_meV": 0.37}, {"pair": "Ag–Ag", "distance_Å": 5.06, "neighbours": 2, "spins": "opposed", "J_meV": 0.25}, {"pair": "Ag–Ag", "distance_Å": 5.1, "neighbours": 2, "spins": "opposed", "J_meV": -0.35}, {"pair": "Ag–Ag", "distance_Å": 6.68, "neighbours": 2, "spins": "parallel", "J_meV": 1.2}, {"pair": "Ag–Ag", "distance_Å": 6.76, "neighbours": 2, "spins": "opposed", "J_meV": -8.7}, {"pair": "Ag–Ag", "distance_Å": 6.76, "neighbours": 2, "spins": "opposed", "J_meV": -4.5}, {"pair": "Ag–Ag", "distance_Å": 8.68, "neighbours": 2, "spins": "parallel", "J_meV": 1.4}, {"pair": "Ag–Ag", "distance_Å": 10.35, "neighbours": 2, "spins": "parallel", "J_meV": 1.0}]}, "structure": {"cell": {"a": 4.776, "b": 5.063, "c": 5.097, "alpha": 117.47, "beta": 93.74, "gamma": 93.27}, "sites": [["Ag", "1a", 0, 0, 0], ["Ti", "1a", 0.5609, 0.6694, 0.3376], ["Mo", "1a", 0.4619, 0.331, 0.6593], ["O", "1a", 0.2795, 0.5983, 0.6009], ["O", "1a", 0.283, 0.9848, 0.3486], ["O", "1a", 0.2957, 0.3365, 0.9819], ["O", "1a", 0.7276, 0.6511, 0.0103], ["O", "1a", 0.7292, 0.0171, 0.6588], ["O", "1a", 0.7302, 0.3943, 0.4165]], "relaxed_in": "r²SCAN", "starting_structure": "a calculated one from the Alexandria database"}, "ground_state": {"method": "r²SCAN", "program": "our DFT code", "energy_above_hull_meV_per_atom": 82, "magnetic_order": "antiferromagnetic"}, "repeats": [{"of": "the spins' linear response", "report": ["Exchange couplings from the energies of collinear orders, by VASP with r²SCAN, with the relaxed crystal held. 32 runs were made, in cells of up to 36 atoms. The k-meshes have 24 to 60 points.", "They are fitted to E = −Σ J e·e over pairs of unit vectors, so a positive J favours parallel spins. There are 13 couplings, out to 9.1 Å, which take in those of longer bonds. Of those, 7 are too small to tell from none, and taken as none. The fit misses the energies by 0.92 meV per spin, over a range of 51. With only 7 of the couplings it misses by 1.1, so the others may be standing in for something else, and the results are rough. The spins are Ag 0.9 μB, by the orders' net moments. Divalent silver is like divalent copper, for which KCuF₃ came out over four times too warm, and it has hardly been tested here.", "The chief couplings in meV, each with the first atom's number of such neighbours and how their spins lie: Ag–Ag +0.8 (2 at 4.78 Å, parallel), −1.3 (2 at 5.10 Å, opposed), +2.4 (2 at 6.68 Å, parallel), −14.0 (2 at 6.76 Å, opposed), −8.6 (2 at 6.76 Å, opposed), +1.6 (2 at 8.68 Å, parallel).", "All of one atom's couplings add up to: Ag +57.4 meV. In such a sum each counts as positive where it favours this order. In the model, parallel spins lie 48 meV per spin above this order, with the structure held. A ground state's lead needn't agree, since there parallel spins relax a structure of their own.", "In the model this order is stable against every small turn, so no spiral, canting or other order lies lower.", "In a classical Monte Carlo (UppASD) it orders at 156 K, against 222 K in mean field. The Curie–Weiss temperature is −148 K for these classical spins, and would be (S + 1)/S times that for quantum spins S with the same magnons.", "Magnons, by UppASD's linear spin-wave theory without anisotropy: their band is 152 meV wide, and long waves travel at 94 km/s in the fastest direction and 17 in the slowest.", "The fit has strong couplings of opposite signs at about 6.7 Å. They may stand in for a longer bond that it lacks, in which case its ordering temperature and magnons may be far off."], "run_times": {"this_calculation": ["UppASD, classical Heisenberg Monte Carlo temperature scan with the model's ground state and spin waves (2 spins and 12 couplings per cell, supercells of some thousands of spins): 22 s on 16 vCPUs (AMD EPYC)."]}}], "notes_on_the_results": {"notes": ["In this calculation it is an insulator. Divalent silver is like divalent copper, for which KCuF₃ came out over four times too warm, and it has hardly been tested here.", "All of one atom's couplings add up to: Ag +33.3 meV. In such a sum each counts as positive where it favours this order. The model fades them out between 7 and 14 Å, and each sum is of the faded ones, though the chief couplings are given whole. In the model, parallel spins lie 27 meV per spin above this order, with the structure held.", "In the model this order is stable against every small turn, so no spiral, canting or other order lies lower.", "The remaining notes are on the crystal's structure and ground state.", "Without a U, the gap in r²SCAN of a compound with moments on an open d shell can be several times too narrow."]}, "run_times": {"this_property": ["Our DFT code, r²SCAN single point (18 atoms, 72 k-points, spin-polarised, light settings): 11 s on 16 vCPUs (AMD EPYC).", "Our DFT code, r²SCAN single point with exchange couplings (18 atoms, 120 k-points, spin-polarised): 9.8 min on 16 vCPUs (AMD EPYC).", "UppASD, classical Heisenberg Monte Carlo temperature scan with the model's ground state and spin waves (2 spins and 100 couplings per cell, supercells of some thousands of spins): 27 s on 16 vCPUs (AMD EPYC).", "Together these used 2.8 vCPU-hours."]}}